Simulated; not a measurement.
{"formula": "Zn2InTaN4", "space_group": "Pmn2_1", "property": "Seebeck coefficient against doping and temperature", "of": {"carriers": "electrons"}, "method": {"name": "Boltzmann equation at a constant relaxation time, on r²SCAN's bands with spin–orbit coupling", "program": "The DFT code and BoltzTraP2 26.3.1", "known_error": "In our only tests with gaps over 1 eV in r²SCAN, on three oxides and TiCoSb, whose gaps reach 2.2 eV, it fell short of all 14 measured coefficients, typically by a third."}, "notes": ["BoltzTraP2 interpolated the bands from 117 k-points that symmetry leaves distinct, and misses further points near the edges by about 1 meV.", "Each mass is that of one parabolic band with as many electrons and the same conductivity or Seebeck coefficient.", "The values without an axis are for grains of all orientations side by side.", "While one sign of carrier conducts, the coefficient depends on how the relaxation time changes with energy, and not on its length. The second set of values has scattering in proportion to the density of states, which in doped crystals missed measurements by more, nearly always falling short, and sometimes had the wrong sign.", "The highest power factor is sought among the dopings of 10¹⁷ to 10²¹ per cm³ that give the coefficient the carriers' own sign, and leave the Fermi level within 0.5 eV of the gap.", "Doping only moves the Fermi level in the static crystal's bands, which is crude at 10²¹ per cm³. Phonon drag and polarons are left out, and whether the crystal can be so doped or so heated isn't calculated.", "The remaining notes are on the crystal's structure and ground state.", "The gap in r²SCAN is typically 20 to 30% too narrow, by our tests."], "caution": "Some of these results are doubtful; see the notes after them.", "structure": {"cell": {"a": 6.777, "b": 5.769, "c": 5.419}, "sites": [["Zn", "4b", 0.249, 0.1678, 0], ["In", "2a", 0, 0.3282, 0.4992], ["Ta", "2a", 0, 0.6768, 0.0015], ["N", "2a", 0, 0.3522, 0.8986], ["N", "2a", 0, 0.6815, 0.3596], ["N", "4b", 0.2342, 0.8355, 0.8777]], "relaxed_in": "r²SCAN", "starting_structure": "a calculated one from the Alexandria database"}, "values": {"net_doping_per_cm3": [1e+18, 1e+19, 1e+20, 1e+21], "seebeck_coefficient_microvolt_per_K": {"300 K": [-418, -226, -75, null], "600 K": [-507, -311, -134, null], "900 K": [-560, -363, -177, null]}, "seebeck_coefficient_with_scattering_by_density_of_states_microvolt_per_K": {"300 K": [-369, -183, -51, null], "600 K": [-460, -266, -98, null], "900 K": [-513, -316, -136, null]}, "seebeck_coefficient_by_axis_microvolt_per_K": {"a": {"300 K": [-417, -225, -75, null], "600 K": [-506, -310, -133, null], "900 K": [-560, -362, -176, null]}, "b": {"300 K": [-418, -226, -75, null], "600 K": [-507, -311, -133, null], "900 K": [-559, -362, -175, null]}, "c": {"300 K": [-419, -227, -76, null], "600 K": [-509, -313, -135, null], "900 K": [-562, -365, -178, null]}}, "conductivity_over_relaxation_time_1e18_per_ohm_m_s": {"300 K": [0.051, 0.5, 5.0, null], "600 K": [0.05, 0.5, 4.9, null], "900 K": [0.049, 0.49, 4.8, null]}, "conductivity_over_relaxation_time_by_axis_1e18_per_ohm_m_s": {"a": {"300 K": [0.058, 0.58, 5.6, null], "600 K": [0.057, 0.57, 5.6, null], "900 K": [0.056, 0.56, 5.5, null]}, "b": {"300 K": [0.046, 0.46, 4.5, null], "600 K": [0.045, 0.45, 4.4, null], "900 K": [0.044, 0.44, 4.3, null]}, "c": {"300 K": [0.048, 0.48, 4.7, null], "600 K": [0.047, 0.47, 4.7, null], "900 K": [0.047, 0.47, 4.7, null]}}, "fermi_level_above_the_conduction_band_bottom_eV": {"300 K": [-0.06, 0.01, 0.14, null], "600 K": [-0.17, -0.05, 0.12, null], "900 K": [-0.31, -0.13, 0.09, null]}, "conductivity_mass_in_electron_masses": {"300 K": [0.56, 0.56, 0.57, null], "600 K": [0.57, 0.57, 0.57, null], "900 K": [0.57, 0.58, 0.58, null]}, "seebeck_mass_in_electron_masses": {"300 K": [0.55, 0.56, 0.56, null], "600 K": [0.56, 0.56, 0.56, null], "900 K": [0.56, 0.56, 0.56, null]}, "highest_power_factor_over_relaxation_time_1e10_W_per_m_K2_s": {"300 K": 3.1, "600 K": 8.8, "900 K": 16}, "doping_at_that_power_factor_per_cm3": {"300 K": 4e+19, "600 K": 1e+20, "900 K": 2e+20}, "seebeck_coefficient_at_that_power_factor_microvolt_per_K": {"300 K": -130, "600 K": -131, "900 K": -136}, "gap_of_these_bands_eV": 2.14}, "ground_state": {"method": "r²SCAN", "program": "dft", "energy_above_hull_meV_per_atom": 0, "magnetic_order": "none"}, "notes_on_the_results": {"notes": ["The bands have a gap of 2.14 eV, against a gap of 2.14 eV without spin–orbit coupling.", "Within 0.3 eV of their bottom, the conduction bands have minima at Γ (one valley).", "A null Seebeck coefficient at one doping is where the Fermi level would lie over 0.5 eV beyond the gap, which wasn't calculated."]}, "run_times": {"this_property": ["r²SCAN+SOC single point with band energies, 3 runs (16 atoms, 48 k-points): from 13 s (bands at 25 k-points) to 37 s (bands at 83 k-points) on 16 vCPUs (AMD EPYC), summing to 76 s.", "BoltzTraP2, band interpolation and Boltzmann transport (16 atoms, 22 bands, 117 irreducible k-points): 7 s on 4 vCPUs (AMD EPYC).", "BoltzTraP2, band interpolation and search for valleys (16 atoms, 22 bands, 117 irreducible k-points): 3 s on 4 vCPUs (AMD EPYC).", "Together these used 21 vCPU-minutes."]}}